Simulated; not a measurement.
{"formula": "Mn6ZnGe6", "space_group": "P6/mmm", "property": "optical response and colour of a metal", "method": {"name": "r²SCAN", "program": "dft", "known_error": "In our tests on 21 metals, its reflectance near 633 nm missed the measured one by 4 percentage points in the median, but by 19 to 28 in copper, TiN and AuAl₂, and in an earlier test by 38 in VN."}, "notes": ["The spectrum is that of independent particles, without local fields or spin–orbit coupling. The free electrons' damping isn't calculated, but taken as 0.1 eV. The transitions between bands are smeared by 0.1 eV, and their lifetimes, which would smooth peaks and dips, are left out.", "A reflectance is a flat surface's at normal incidence, and the colour is that of its mirror reflection in daylight. They and ε are means over polarisations. The film is free-standing and has that mean ε, and the sunlight is AM1.5G. The sphere is far smaller than the wavelength, and a value for a range is a mean over photon energy.", "These are the figures of the magnetic order that is given, and can change much with that order. The plasma energy and colour can be far off if the moments are false.", "The lowest plasmon is taken as the first energy at which ε₁ rises through zero with an ε₂ under 2, or under 5 if that zero is sharp. The strongest peak of energy loss can lie far higher. Over 8 eV ε₁ often grazes zero, so the plasmon can be many eV wide, and another zero could have counted. Its energy hasn't been tested against measurement.", "The remaining notes are on the crystal's structure and ground state.", "r²SCAN can give a metal moments that are too large, or that the real one lacks, and can choose the wrong order."], "caution": "The crystal's structure or ground state is in some doubt; see the notes after the results.", "structure": {"cell": {"a": 5.15, "c": 8.177}, "sites": [["Mn", "6i", 0.5, 0, 0.2509], ["Zn", "1a", 0, 0, 0], ["Ge", "2c", "1/3", "2/3", 0], ["Ge", "2d", "1/3", "2/3", 0.5], ["Ge", "2e", 0, 0, 0.3107]], "relaxed_in": "r²SCAN", "starting_structure": "a guess, made by putting other elements into another crystal's structure, and relaxing or resizing it with learned potentials"}, "values": {"unscreened_plasma_energy_of_free_electrons_eV": 4.1, "least_unscreened_plasma_energy_over_polarisations_eV": 3.36, "polarisation_of_plasmon_and_onset": "along c", "lowest_plasmon_eV": 18.03, "interband_onset_eV": null, "reflectance_percent": {"450 nm": 53, "550 nm": 55, "633 nm": 56, "650 nm": 56}, "permittivity_at_633_nm": {"ε1": 3.3, "ε2": 26}, "interband_ε2": {"0.5 eV": 56, "0.75 eV": 33, "1 eV": 27, "1.25 eV": 22, "1.5 eV": 20, "2 eV": 25, "3 eV": 16, "5 eV": 13}, "colour_CIELAB": {"L*": 79, "a*": -2, "b*": 2, "C*": 3}, "sunlight_absorbed_by_an_opaque_piece_percent": 42, "daylight_through_a_10_nm_film_percent": 18, "width_of_hyperbolic_range_eV": 0.0, "absorption_of_a_small_sphere_in_water_um2_per_um3": {"400 to 700 nm": 13, "700 to 1350 nm": 4.7}, "mean_interband_ε2_from_800_to_2500_nm": 29}, "ground_state": {"method": "r²SCAN", "program": "dft", "energy_above_hull_meV_per_atom": 102, "magnetic_order": "ferromagnetic", "kind_of_order_is_decided_in_this_method": false}, "notes_on_the_results": {"notes": ["The free electrons' plasma energy is 4.10 eV (3.4 across c and 5.3 along c). The plasmon is given for light polarised along c, where the crystal conducts best. That polarisation's ε₁ first rises through zero at 1.90 eV, but with an ε₂ of 21 that is too damped to count as a plasmon. The lowest zero that is sharp, or has little loss, is the plasmon at 18.03 eV.", "Up to 8 eV, the mean ε₂ of the transitions between bands has a local peak of 27 at 1.8 eV. For light polarised along c, the ε₂ of the transitions between bands is already over 1 at 0.3 eV, the lowest energy that is looked at, so no onset is given. A clear window, in which it stays under 1 just above the plasmon, is looked for only where the plasmon lies under 5 eV.", "The absorption of a small sphere of it in water has no strong, clear peak between 0.5 and 5 eV, but rises to 40 μm² per μm³ by 5 eV. The sphere's plasmon needs ε₁ near −3.5 and a small ε₂.", "From 3.26 eV to 4.71 eV, ε₁ is negative for one polarisation and positive for another, and that is the widest of several such stretches. But to count as hyperbolic it has to be larger in size than ε₂ in both, and no such range is 0.05 eV wide. Within that stretch it comes nearest at 3.69 eV, where ε is 3.0 + 12i across c and −2.4 + 9.8i along c.", "The remaining notes are on the crystal's structure and ground state.", "The magnetic order is undecided, since the lowest states are too close to rank with confidence."]}, "run_times": {"this_property": ["r²SCAN single point with independent-particle optics (13 atoms, 600 k-points, 190 bands, k·p interpolation between the k-points, spin-polarised): 2.3 min on 16 vCPUs (Intel Xeon)."]}}